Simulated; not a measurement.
{"film": "amorphous In–Ga oxide (In:Ga = 1:1)", "defect": "an oxygen vacancy", "series": "Oxygen vacancies in amorphous In–Ga oxide (In:Ga = 1:1), from site to site", "method": "Plane-wave PAW DFT in our DFT code, at the one k-point (¼, ¼, ¼) and at the film's own fixed lattice. r²SCAN found the structures, with the middle of a smooth cutoff at 330 eV in the searches and then at 540 eV. HSE06, DD-PBE0 and HISS are single points at those structures, at 510 eV. DD-PBE0 has 1/ε∞ = 0.275 of exact exchange, by the film's calculated ε∞, and HISS is a double range-separated hybrid. An even number of electrons was relaxed without spin, and then tested for a lower magnetic state in r²SCAN, but in the hybrids only at saddles with a narrow gap. \"HSE06, relaxed\" is no single point, but has each structure converged again in HSE06. At each charge DFT relaxed starting structures about the site, and for a full shell that stayed there a learned potential proposed more. The lowest form at the site was taken, which needn't be the lowest in the cell. Where hops were searched, it then settled, step by step, into any lower minimum that it reaches with its electrons kept, either over less than 0.2 eV or, if that minimum is no hop away, by a way no higher than its lowest hop. Values are for the settled form unless they say otherwise. A vacancy lies at that O site of the perfect film which is left over when all O are matched to those by the least movement, so it can move while trapped electrons stay on some of the same metals. An ionised one often settles at another site, and its main level then includes that move. Annealing, which wasn't done, would let an ionised one find lower sites and the glass close up further about it, and so raise its levels. A formation energy has the Fermi level at the conduction edge, counts O from ½O₂ and H from ½H₂ at rest, and has Kumagai and Oba's correction for a charge's images. A level (q/q′) is the Fermi level at which those charges tie. Levels are counted from the same method's conduction edge in the perfect cell, with its atoms at rest, so a negative one is in the gap and a positive one in the band. That edge is at Γ, from a 2×2×2 mesh. Electrons that spread over more than a quarter of the atoms are the band's, and give no value. Atoms' shares and charges, lengths and harmonic wavenumbers are r²SCAN's. A free energy adds the ideal gas and three modes for each atom that comes or goes, and no other change in the film's vibrations or edges. To see whether the glass itself had relaxed, each full shell's form was undone, with any missing O put back in the best of up to 25 holes. A form one hop away wasn't, and may include such a gain. It's the end of one of the lowest few hops, and others may end lower. In, Ga and Zn count as bonded to O within 2.65, 2.35 and 2.5 Å, and to H within 2.45, 2.2 and 2.25. A bond to O is broken or made if it passes that by 0.15 Å on both sides. Coordinates are in Å from the O, the vacant site, the H or the middle of two H.", "film's_making": "The film is modelled by 8 cubic, periodic and stoichiometric cells of 180 atoms, with no surface and no hydrogen of their own. A learned potential cooled each from a melt, at 10 K/ps from 1,900 to 700 K, at no pressure. r²SCAN relaxed the cells to zero pressure, though a cube keeps a shear stress of about 1 GPa, and aged them: it put a vacancy (neutral, and +2) or a proton at each O, or a hydride beside each metal atom, relaxed, undid that and relaxed again, and kept any form that was over 0.04 eV lower with no O–O or metal–metal bond. A wider search can still find lower ones. A sputtered or ALD film isn't made so, and its structure may differ.", "known_errors": "At 34 sites r²SCAN's search was repeated with twice the effort and another seed. Of their 60 forms, 49 kept their energy within 0.05 eV. Seven came out lower, by up to 0.4 eV (about 30% of r²SCAN's gap), and four higher, by up to 0.75. Forms in five compositions were relaxed again in cells eight times as large, in r²SCAN at the lower cutoff and with no new search. Some bare vacancies then gave their electrons to the band, and fell by 0.4 to 1.5 eV (30% of r²SCAN's gap or more), so the small cell can hold forms that a film wouldn't. They were all three neutral ones whose filled level lay within 0.3 eV of the conduction edge, three of 13 from there to 0.7, and seven of nine at +1 within 0.6, but none of 13 deeper forms. With electrons kept at the defect, 39 levels moved by 0.05 eV (root mean square; 4% of that gap), and 81 formation energies by 0.06, but 20 others, in which more than five atoms move over 0.5 Å, by 0.18 (15%). At the same structures, 16 r²SCAN levels differed in VASP by 0.04 eV, and 40 formation energies by 0.07 (root mean squares; 3 and 5% of the gap). From each method's conduction edge, 29 levels lay on average 0.57 eV higher in r²SCAN than in the RPA with G₀W₀'s edge, and 0.40 higher in HSE06 (19 and 14% of G₀W₀'s gap). DD-PBE0's and HISS's differed from the RPA's by 2 and 5% of it (root mean squares), though their gaps are 17% wider. Where the ionised vacancy barely stays at its site, how far it settles depends on the search. ", "lab_check": "We found no measured thermodynamic level or formation energy of this defect in an amorphous film, so those and their trends with composition are unchecked. In crystalline ZnO, each method makes the vacancy deep, with no stable +1 charge, as is observed. Its filled level's depth there was 32% (1.0 eV) less than its absorption peak's energy in HSE06, which misses our bar of 0.8 eV, and 9 to 11% less in DD-PBE0 and HISS. With no bar set, 53 neutral vacancies' filled levels in amorphous InGaZnO₄ were compared with the mean optical depths of states in two sorts of transistor, which were put down to vacancies only by comparison with DFT. On average HSE06's were 17 and 31% too shallow, DD-PBE0's 36 and 13% too deep, and HISS's within 15%. HSE06's gap of amorphous InGaZnO₄ is 21% under measured ones, and DD-PBE0's and HISS's are 8 to 9% over.", "cell": {"atoms": "In36 Ga36 O108", "side_Å": 13.23, "film's_density_g/cm³": 6.02}, "site": "cell 6, site 76 (InGa2), an O that was chosen at random, apart from its cell's others", "that_O_in_the_perfect_film": {"its_metals_(and_how_many_O_each_has)": "Ga at 1.88 Å (5 O), Ga at 1.93 Å (5 O), In at 2.17 Å (5 O)", "Bader_charge_e": -1.31, "electron's_potential_energy_over_the_mean_at_O_eV": 0.34, "atoms_within_3.5_Å_xyz": "O 0.00 0.00 0.00; Ga -0.52 1.14 1.41; Ga 0.44 1.29 -1.36; In -1.20 -1.38 -1.15; O 0.04 2.50 0.04; O -0.47 0.00 -2.59; O -0.50 -2.66 0.36; O -0.31 -0.40 2.75; Ga 0.20 -2.05 2.02; O 3.19 0.22 0.07; O -2.31 1.21 1.93; O -3.13 -0.96 -0.46; O 1.92 1.20 -2.44; O 0.55 2.24 2.50; O -2.55 1.79 -1.49"}, "cell's_gap_eV": {"r²SCAN": 1.8, "HSE06": 2.84, "DD-PBE0": 3.78, "HISS": 3.79, "HSE06, relaxed": 2.9}, "calculated_static_permittivity_in_the_correction": 12.9, "charges": [{"charge": "+2", "starting_structures": "28", "film's_change": {"furthest_move": "O by 0.57 Å", "move_over_0.5_Å": "1 O", "bonds_broken": "1 In–O", "bonds_made": "1 In–O"}, "atoms_within_3.5_Å_xyz": "O -0.11 1.98 0.08; Ga 0.54 1.49 -1.55; Ga -0.65 1.37 1.73; O -0.45 0.05 -2.32; In -1.36 -1.58 -1.34; O -0.40 -2.47 0.27; O -0.25 -0.27 2.56; Ga 0.27 -2.00 1.99; O 3.10 0.27 0.04; O -3.08 -0.88 -0.43; O -2.42 1.24 2.07; O 1.99 1.22 -2.54", "formation_energy_eV": {"r²SCAN": 2.88, "HSE06": 3.11, "DD-PBE0": 3.95, "HISS": 4.17, "HSE06, relaxed": 3.18}, "of_which_the_images'_correction_in_r²SCAN_eV": 0.46, "a_lower_form_one_hop_away": {"hop": "the vacancy moves", "barrier_in_r²SCAN_eV": 0.25, "formation_energy_eV": {"r²SCAN": 2.76, "HSE06": 2.93, "DD-PBE0": 3.77, "HISS": 3.95, "HSE06, relaxed": 3.01}}}, {"charge": "+1", "starting_structures": "5, of which 5 gave electrons to the conduction band", "no_form": "r²SCAN found none here, and the hybrids weren't tried."}, {"charge": "0", "starting_structures": "34, of which 20 gave electrons to the conduction band", "trapped_electrons": {"of_the_highest_filled_level": "In with 3 O has 20% (and gains 0.60 e), Ga with 4 O has 19% (and gains 0.55 e)", "closest_of_those_metals": "In–Ga at 2.75 Å, against 3.66 in the perfect film"}, "film's_change": {"furthest_move": "In by 0.76 Å", "move_over_0.5_Å": "1 In and 1 Ga", "bonds_broken": "1 In–O"}, "atoms_within_3.5_Å_xyz": "In -1.03 -0.86 -0.64; Ga -0.55 1.00 1.33; O 0.14 2.35 -0.09; O -0.22 0.15 -2.40; Ga 0.68 1.72 -1.71; O -0.44 -2.59 0.44; O -0.28 -0.43 2.79; Ga 0.26 -2.10 2.13; O 3.12 0.21 0.04; O 0.49 2.18 2.39; O -2.33 1.19 2.00; O -3.13 -0.98 -0.50; O -2.49 1.69 -1.48", "trapped_electrons'_Kohn–Sham_level_eV": {"r²SCAN": -0.68, "HSE06": -1.24, "DD-PBE0": -2.07, "HISS": -1.75, "HSE06, relaxed": -1.45}, "formation_energy_eV": {"r²SCAN": 4.02, "HSE06": 3.83, "DD-PBE0": 3.89, "HISS": 4.27, "HSE06, relaxed": 3.82}}], "level_(+2/0)_from_the_conduction_edge_eV": {"r²SCAN": 0.57, "HSE06": 0.36, "DD-PBE0": -0.03, "HISS": 0.05, "HSE06, relaxed": 0.32}, "that_level_with_the_lower_forms_one_hop_away_eV": {"r²SCAN": 0.63, "HSE06": 0.45, "DD-PBE0": 0.06, "HISS": 0.16, "HSE06, relaxed": 0.4}, "stable_charge_at_the_conduction_edge,_before_any_hop": {"r²SCAN": "+2", "HSE06": "+2", "DD-PBE0": "0", "HISS": "+2", "HSE06, relaxed": "+2"}, "those_methods_agree_on_it": false, "notes": ["At charge 0, r²SCAN's search found a way under 0.2 eV high on which it gives electrons to the conduction band.", "In DD-PBE0, the other charge is the stable one after that hop."], "note_on_the_runs": "A run of rough relaxations has up to four, with the time of all and the steps of the longest.", "run_times": ["rough r²SCAN relaxations of a search, in our DFT code, 22 runs (179 to 180 atoms): 53 to 580 s each on 8 vCPUs (AMD EPYC, Intel Xeon).", "relaxations with a learned potential, and not DFT, 2 runs (179 atoms): 3 s each on one shared H100.", "r²SCAN relaxation and single point, in our DFT code, 3 runs (179 to 180 atoms): 295 to 339 s each on 8 vCPUs (AMD EPYC).", "single points in HSE06, DD-PBE0, HISS, with the search for lower states, in our DFT code, 3 runs (179 to 180 atoms): 50 to 57 s each on one H200.", "HSE06 relaxation and single point, in our DFT code, 3 runs (179 to 180 atoms): 21 to 34 s each on one H200.", "rough r²SCAN relaxations of a search, in our DFT code, 2 runs (179 atoms): 259 to 349 s each on 4 vCPUs (AMD EPYC).", "the molecule O₂ in each method, in our DFT code (2 atoms): 256 s on 8 vCPUs (AMD EPYC).", "r²SCAN force constants by finite differences, in our DFT code (180 atoms): 306 s on 8 vCPUs (AMD EPYC).", "single points in r²SCAN, HSE06, DD-PBE0, HISS, with the search for lower states, in our DFT code (180 atoms): 139 s on one H200.", "single points in HSE06, with the search for lower states, in our DFT code (180 atoms): 39 s on one H200."]}